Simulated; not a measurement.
{"formula": "PtZn", "space_group": "P4/mmm", "property": "Seebeck coefficient against doping and temperature", "of": {"carriers": "holes"}, "method": {"name": "Boltzmann equation at a constant relaxation time, on r²SCAN's bands with spin–orbit coupling", "program": "The DFT code and BoltzTraP2 26.3.1", "known_error": "In our tests on six undoped semimetals at 300 K, it had the wrong sign in four, and missed the measured coefficients by 9 to 177 μV/K. In later tests with the DFT code on ScAs and WSi₂, whose bands overlap by over 1 eV, it had the right signs, and missed their small coefficients by up to 7 μV/K. Our only test on a doped crystal whose bands overlap by over 0.1 eV in r²SCAN was Cu₃SbSe₄, which is really a semiconductor, and there it missed measured coefficients by up to 340 μV/K."}, "notes": ["Each mass is that of one parabolic band with as many holes and the same conductivity or Seebeck coefficient. Those are of the holes alone, and count the undoped crystal's own among them. The Seebeck mass is null where no such band was found.", "The values without an axis are for grains of all orientations side by side.", "While one sign of carrier conducts, the coefficient depends on how the relaxation time changes with energy, and not on its length. The second set of values has scattering in proportion to the density of states, which in doped crystals missed measurements by more, nearly always falling short, and sometimes had the wrong sign. Among undoped semimetals it had the measured sign in CoSi, NbP, NbAs, TaAs and ScAs, but on r²SCAN's bands not in Fe₂VAl.", "Doping only moves the Fermi level in the static crystal's bands, which is crude at 10²¹ per cm³. Phonon drag and polarons are left out, and whether the crystal can be so doped or so heated isn't calculated."], "caution": "Some of these results are doubtful; see the notes after them.", "structure": {"cell": {"a": 2.855, "c": 3.471}, "sites": [["Pt", "1a", 0, 0, 0], ["Zn", "1d", 0.5, 0.5, 0.5]], "relaxed_in": "r²SCAN", "starting_structure": "a measured one from the Crystallography Open Database"}, "values": {"seebeck_coefficient_microvolt_per_K": null}, "ground_state": {"method": "r²SCAN", "program": "dft", "energy_above_hull_meV_per_atom": 0, "magnetic_order": "none"}, "notes_on_the_results": {"notes": ["The interpolation misses further points by about 22 meV, which is more than our check allows. So the figures are only a guide, and aren't counted as this crystal's values.", "The undoped crystal's own electrons and holes change the coefficient by 10 μV/K or more up to 10²⁰ per cm³ at 300 K, up to 10²¹ at 600 K and up to 10²¹ at 900 K, and the second set's often at heavier doping and lower temperature too. Those values hang on the overlap, and on giving electrons and holes the same relaxation time.", "The bands have an overlap of 4.88 eV, against an overlap of 5.15 eV without spin–orbit coupling. A narrow gap or an overlap can change much with the method, and these results with it.", "Within 0.3 eV of their top, the valence bands have maxima at a point near k = (0.5, 0.39, 0.5) (4 valleys) and at a point near k = (0.5, 0.5, 0.42) (2 valleys, 0.13 eV lower). Here k is in the reciprocal axes of the conventional cell. Valleys with a barrier of under 15 meV between them count as one.", "BoltzTraP2 interpolated the bands from 662 k-points that symmetry leaves distinct, and misses further points in and around the overlap by about 22 meV.", "If the real crystal has a gap, even HSE06 may leave it too narrow or closed, since the structure was relaxed without one, which can move the bonds that set it.", "The undoped values hang on the overlap, and the coefficient above all on the assumption that electrons and holes have the same relaxation time.", "The highest power factor is sought among the dopings of 10¹⁷ to 10²¹ per cm³ that give the coefficient the carriers' own sign, and leave the Fermi level within 0.5 eV of the overlap. At 300 and 600 K it is still rising at one of those limits. At 900 K there is no such doping. At 300 and 600 K its coefficient is under 100 μV/K in size, so the carriers' own conduction of heat would leave a poor thermoelectric.", "The remaining notes are on the crystal's structure and ground state.", "Learned potentials relaxed some other structures of this formula and put them higher, and DFT didn't calculate them, so one may still be lower."]}, "run_times": {"this_property": ["r²SCAN+SOC single point with band energies, 3 runs (2 atoms, 1,728 k-points): from 13 s (bands at 135 k-points) to 22 s (bands at 269 k-points) on 4 vCPUs (AMD EPYC), summing to 49 s.", "BoltzTraP2, band interpolation and Boltzmann transport (2 atoms, 7 bands, 662 irreducible k-points): 24 s on 4 vCPUs (AMD EPYC).", "BoltzTraP2, band interpolation and search for valleys (2 atoms, 7 bands, 662 irreducible k-points): 11 s on 4 vCPUs (AMD EPYC).", "Together these used 5.6 vCPU-minutes."]}}